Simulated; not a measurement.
{"formula": "Fe2WO6", "space_group": "Pnnm", "property": "electric field gradients and quadrupole couplings", "method": {"name": "r²SCAN+U (U = 2.5 eV on Fe and 3 eV on W)", "program": "dft", "known_error": "In our tests on 74 crystals, none a known magnet or with a U, 83 quadrupole couplings lay typically 10% from the measured ones, but small ones can be far off, and in four salts with nearly degenerate d orbitals Fe's Mössbauer splittings were mostly 1.6 to 3 times too large."}, "notes": ["The gradients are for atoms at rest. Vzz is the tensor's principal value of largest size. A coupling is the size of eQVzz/h, for the isotope's tabulated quadrupole moment Q (Stone, IAEA, INDC(NDS)-0833, 2021). A site's number counts its element's sites in the structure's order.", "Spin–orbit coupling is left out, which can move the gradients at and beside W. In our tests it moved some heavy elements' by next to nothing, and Bi's in Bi₂Se₃ by over half.", "We haven't compared a gradient at W with measurement, so the known error doesn't cover it.", "The gradients are those of the magnetic state, whose order, uneven filling of the orbitals or slight distortion can give a site a gradient or an asymmetry that the structure's symmetry forbids. Where it makes a site's atoms differ, the largest is given. An NQR line leaves out the hyperfine field of that order, which would split it.", "The remaining notes are on the crystal's structure and ground state.", "In our tests on oxides, the gap in r²SCAN with a U missed measured ones by 0.5 eV on average, and was about as often too wide as too narrow.", "r²SCAN+U can choose the wrong magnetic order, or give one to a crystal that really has none."], "structure": {"cell": {"a": 4.711, "b": 5.101, "c": 8.497}, "sites": [["Fe", "4e", 0, 0, 0.1923], ["W", "2c", 0, 0.5, 0], ["O", "4g", 0.1972, 0.1796, 0], ["O", "8h", 0.2298, 0.6577, 0.1639]], "relaxed_in": "r²SCAN+U (U = 2.5 eV on Fe and 3 eV on W)", "starting_structure": "a calculated one from the Alexandria database"}, "values": {"sites": {"Fe": {"Vzz_1e21_V_per_m2": 2.38, "asymmetry": 0.73}, "W": {"Vzz_1e21_V_per_m2": -27.0, "asymmetry": 0.44}, "O1": {"Vzz_1e21_V_per_m2": -3.87, "asymmetry": 0.58, "Vzz_axis": "at 17° to its shortest bond (to W)", "isotope": "17O", "quadrupole_coupling_size_MHz": 2.39, "highest_NQR_line_MHz": 0.679}, "O2": {"Vzz_1e21_V_per_m2": -4.33, "asymmetry": 0.65, "Vzz_axis": "at 81° to its shortest bond (to W)", "isotope": "17O", "quadrupole_coupling_size_MHz": 2.68, "highest_NQR_line_MHz": 0.751}}}, "ground_state": {"method": "r²SCAN+U", "program": "dft", "energy_above_hull_meV_per_atom": 78, "magnetic_order": "antiferromagnetic"}, "notes_on_the_results": {"notes": ["By Löwdin's projections, O1's p orbital along the axis of Vzz holds 1.70 electrons, and the two across it 1.65 each on average; O2's p orbital along the axis of Vzz holds 1.74 electrons, and the two across it 1.67 each on average. These counts move charge from anions to cations, so they compare only between sites with like neighbours, and to about 0.03 electron. In our tests an imbalance of under 0.2 electron followed the gradient poorly.", "The remaining notes are on the crystal's structure and ground state.", "Another structure of this formula, a measured one (COD 2310464) in space group Pbcn, lies 68 meV per atom below the crystal."]}, "run_times": {"this_property": ["r²SCAN+U single point with electric field gradients (18 atoms, 180 k-points, spin-polarised): 29 s on 16 vCPUs (AMD EPYC).", "r²SCAN+U single point (18 atoms, 180 k-points, spin-polarised): 35 s on 16 vCPUs (AMD EPYC).", "Together these used 17 vCPU-minutes."]}}